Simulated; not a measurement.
{"formula": "Tl3BS3", "space_group": "P2_1/m", "property": "quasiparticle band gap", "method": {"name": "G₀W₀ from r²SCAN, without phonons or spin–orbit coupling, but for the values that name the coupling", "program": "dft", "known_error": "In our tests on nine simple compounds of Tl, Pb or Bi, G₀W₀ from r²SCAN was 0.3 eV too wide on average with spin–orbit coupling."}, "notes": ["For the gap with spin–orbit coupling, each band edge is moved as the coupling moves it in r²SCAN.", "The DFT code gives the quasiparticle levels, and our own scripts extrapolate them in plane waves and k-points and interpolate them onto a denser mesh of k-points.", "Coordinates of k are in the reciprocal axes of the conventional cell."], "structure": {"cell": {"a": 5.581, "b": 9.807, "c": 6.716, "beta": 97.71}, "sites": [["Tl", "2e", 0.1675, 0.25, 0.0168], ["Tl", "4f", 0.2772, 0.5517, 0.6728], ["B", "2e", 0.6102, 0.25, 0.7393], ["S", "2e", 0.3252, 0.25, 0.5713], ["S", "4f", 0.2497, 0.5881, 0.178]], "relaxed_in": "r²SCAN", "starting_structure": "a measured one from the Crystallography Open Database"}, "values": {"band_gap_eV": 2.22, "gap_type": "indirect", "valence_top_at": "near k = (0.15, 0, −0.43)", "conduction_bottom_at": "near k = (0.42, 0, 0.37)", "least_direct_gap_eV": 2.47, "least_direct_gap_at": "near k = (0.42, 0, −0.52)", "numerical_error_eV": 0.07, "quasiparticle_weight_at_valence_top": 0.76, "quasiparticle_weight_at_conduction_bottom": 0.8, "gap_between_the_same_states_in_r²SCAN_eV": 1.51, "gap_between_the_same_states_with_bare_exchange_eV": 6.4, "band_gap_with_spin_orbit_eV": 2.09, "least_direct_gap_with_spin_orbit_eV": 2.32}, "ground_state": {"method": "r²SCAN", "program": "dft", "energy_above_hull_meV_per_atom": 0, "band_gap_eV": 1.51, "band_gap_with_spin_orbit_eV": 1.38, "magnetic_order": "none"}, "notes_on_the_results": {"notes": ["On 20 k-points, with the screening and the empty bands cut off at 100 eV, G₀W₀'s gap is an unconverged 1.97 eV. Extrapolating the mesh, from 8 and 20 points, changes that by +0.03 eV. Extrapolating the basis, by runs with harder PAW files and cutoffs of up to 260 eV on a coarser mesh, and by a remainder that is fitted to higher cutoffs in small cells, changes it by +0.23 eV. An edge lies between the mesh's points, where the correction is interpolated. The numerical error is about ±0.07 eV, mostly from the basis."]}, "run_times": {"this_property": ["G₀W₀@r²SCAN quasiparticle energies with their ground state, 4 runs (14 atoms): from 21 s (2 k-points, 887 bands, 100 eV screening cutoff) to 74 s (2 k-points, 1,837 bands, 165 eV screening cutoff) on 4 vCPUs (Intel Xeon), summing to 3.3 min.", "G₀W₀@r²SCAN quasiparticle energies with their ground state, 2 runs (14 atoms): 32 s (20 k-points, 887 bands, 100 eV screening cutoff) and 89 s (2 k-points, 3,552 bands, 260 eV screening cutoff) on 16 vCPUs (Intel Xeon).", "r²SCAN single point with band energies, 2 runs (14 atoms, 36 k-points): 10 s (bands at 3 k-points) and 11 s (bands at 9 k-points) on 4 vCPUs (Intel Xeon).", "r²SCAN+SOC single point with band energies (14 atoms, 36 k-points, with a search for the band edges over many further k-points): 27 s on 16 vCPUs (Intel Xeon).", "Together these used 54 vCPU-minutes."]}}